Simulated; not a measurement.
{"formula": "KMo2Br11", "space_group": "P-1", "property": "electric field gradients and quadrupole couplings", "method": {"name": "r²SCAN+U+rVV10 (U = 2.7 eV on Mo)", "program": "dft", "known_error": "In our tests on 74 crystals, none a known magnet or with a U, 83 quadrupole couplings lay typically 10% from the measured ones, but small ones can be far off, and in four salts with nearly degenerate d orbitals Fe's Mössbauer splittings were mostly 1.6 to 3 times too large."}, "notes": ["The gradients are for atoms at rest. Vzz is the tensor's principal value of largest size. A coupling is the size of eQVzz/h, for the isotope's tabulated quadrupole moment Q (Stone, IAEA, INDC(NDS)-0833, 2021). A site's number counts its element's sites in the structure's order.", "The gradients are those of the magnetic state, whose order, uneven filling of the orbitals or slight distortion can give a site a gradient or an asymmetry that the structure's symmetry forbids. Where it makes a site's atoms differ, the largest is given. An NQR line leaves out the hyperfine field of that order, which would split it.", "The remaining notes are on the crystal's structure and ground state.", "r²SCAN+U+rVV10 can choose the wrong magnetic order, or give one to a crystal that really has none."], "caution": "The crystal's structure or ground state is in some doubt; see the notes after the results.", "structure": {"cell": {"a": 6.917, "b": 7.103, "c": 17.604, "alpha": 78.51, "beta": 77.35, "gamma": 83.08}, "sites": [["K", "2i", 0.2498, 0.2381, 0.0145], ["Mo", "2i", 0.1545, 0.6732, 0.1683], ["Mo", "2i", 0.3357, 0.8315, 0.59], ["Br", "2i", -0.0053, 0.8711, 0.6628], ["Br", "2i", 0.0645, 0.0181, 0.8374], ["Br", "2i", 0.1242, 0.5082, 0.8409], ["Br", "2i", 0.0697, 0.6205, 0.3159], ["Br", "2i", 0.2305, 0.7114, 0.4844], ["Br", "2i", 0.2418, 0.7313, 0.0116], ["Br", "2i", 0.2973, 0.1818, 0.4994], ["Br", "2i", 0.3783, 0.3657, 0.1728], ["Br", "2i", 0.4116, 0.5126, 0.6613], ["Br", "2i", 0.4515, 0.8596, 0.1563], ["Br", "2i", 0.4643, 0.998, 0.6744]], "relaxed_in": "r²SCAN+U+rVV10 (U = 2.7 eV on Mo)", "starting_structure": "a guess, made by putting other elements into another crystal's structure, and relaxing or resizing it with learned potentials"}, "values": {"sites": {"K": {"Vzz_1e21_V_per_m2": 0.45, "asymmetry": 0.58, "isotope": "39K", "quadrupole_coupling_size_MHz": 0.655, "highest_NQR_line_MHz": 0.345}, "Mo1": {"Vzz_1e21_V_per_m2": -8.47, "asymmetry": 0.37, "isotope": "95Mo", "quadrupole_coupling_size_MHz": 4.51, "highest_NQR_line_MHz": 1.32}, "Mo2": {"Vzz_1e21_V_per_m2": 3.12, "asymmetry": 0.38, "isotope": "95Mo", "quadrupole_coupling_size_MHz": 1.66, "highest_NQR_line_MHz": 0.485}, "Br1": {"Vzz_1e21_V_per_m2": 18.4, "asymmetry": 0.46, "Vzz_axis": "towards a neighbouring Mo", "isotope": "79Br", "quadrupole_coupling_size_MHz": 137, "highest_NQR_line_MHz": 71.1}, "Br2": {"Vzz_1e21_V_per_m2": 20.6, "asymmetry": 0.02, "Vzz_axis": "towards a neighbouring Mo", "isotope": "79Br", "quadrupole_coupling_size_MHz": 154, "highest_NQR_line_MHz": 76.8}, "Br3": {"Vzz_1e21_V_per_m2": 21.0, "asymmetry": 0.43, "Vzz_axis": "towards a neighbouring Mo", "isotope": "79Br", "quadrupole_coupling_size_MHz": 156, "highest_NQR_line_MHz": 80.6}, "Br4": {"Vzz_1e21_V_per_m2": -20.4, "asymmetry": 0.8, "Vzz_axis": "at 89° to its shortest bond (to Mo)", "isotope": "79Br", "quadrupole_coupling_size_MHz": 152, "highest_NQR_line_MHz": 83.6}, "Br5": {"Vzz_1e21_V_per_m2": 21.4, "asymmetry": 0.16, "Vzz_axis": "towards a neighbouring Mo", "isotope": "79Br", "quadrupole_coupling_size_MHz": 159, "highest_NQR_line_MHz": 80.0}, "Br6": {"Vzz_1e21_V_per_m2": 25.7, "asymmetry": 0.04, "Vzz_axis": "towards a neighbouring Mo", "isotope": "79Br", "quadrupole_coupling_size_MHz": 192, "highest_NQR_line_MHz": 96.0}, "Br7": {"Vzz_1e21_V_per_m2": -30.1, "asymmetry": 0.23, "Vzz_axis": "at 89° to its shortest bond (to Mo)", "isotope": "79Br", "quadrupole_coupling_size_MHz": 224, "highest_NQR_line_MHz": 113}, "Br8": {"Vzz_1e21_V_per_m2": 22.9, "asymmetry": 0.35, "Vzz_axis": "towards a neighbouring Mo", "isotope": "79Br", "quadrupole_coupling_size_MHz": 171, "highest_NQR_line_MHz": 87.3}, "Br9": {"Vzz_1e21_V_per_m2": 16.0, "asymmetry": 0.6, "Vzz_axis": "towards a neighbouring Mo", "isotope": "79Br", "quadrupole_coupling_size_MHz": 119, "highest_NQR_line_MHz": 63.1}, "Br10": {"Vzz_1e21_V_per_m2": 25.6, "asymmetry": 0.27, "Vzz_axis": "towards a neighbouring Mo", "isotope": "79Br", "quadrupole_coupling_size_MHz": 191, "highest_NQR_line_MHz": 96.8}, "Br11": {"Vzz_1e21_V_per_m2": 18.5, "asymmetry": 0.05, "Vzz_axis": "at 16° to its shortest bond (to Mo)", "isotope": "79Br", "quadrupole_coupling_size_MHz": 138, "highest_NQR_line_MHz": 69.0}}}, "ground_state": {"method": "r²SCAN+U+rVV10", "program": "dft", "energy_above_hull_meV_per_atom": 109, "magnetic_order": "ferromagnetic", "kind_of_order_is_decided_in_this_method": false}, "notes_on_the_results": {"notes": ["By Löwdin's projections, Br10's p orbital along the axis of Vzz holds 1.63 electrons, and the two across it 1.86 each on average; Br6's p orbital along the axis of Vzz holds 1.67 electrons, and the two across it 1.92 each on average; Br7's p orbital along the axis of Vzz holds 1.91 electrons, and the two across it 1.69 each on average. These counts move charge from anions to cations, so they compare only between sites with like neighbours, and to about 0.03 electron. In our tests such counts followed large changes of a gradient, but not always those of about 10%.", "The remaining notes are on the crystal's structure and ground state.", "The crystal's relaxation moved far from the starting structure.", "The magnetic order is undecided, since the lowest states are too close to rank with confidence.", "The electrons with a U may settle in several states, and this is the lowest that a search found in this cell.", "A U works against bonds between atoms of Mo or W, and favours moments in their place. In this crystal, atoms of Mo or W have moments, and their polyhedra share edges or faces. Not all such neighbours really bond. But if these do, their moments, their couplings and the gap may be false, and a form with shorter bonds may be more stable.", "The gap in r²SCAN+U+rVV10 may be too narrow, but a U on Mo or W can also open a gap in a crystal that is really a metal."]}, "run_times": {"this_property": ["r²SCAN+U+rVV10 single point with electric field gradients (28 atoms, 60 k-points, spin-polarised): 4.2 min on 16 vCPUs (Intel Xeon).", "r²SCAN+U+rVV10 single point (28 atoms, 60 k-points, spin-polarised): 3.4 min on 16 vCPUs (Intel Xeon).", "Together these used 2.0 vCPU-hours."]}}